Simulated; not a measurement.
{"formula": "Ca2Zn2Sn", "space_group": "Cmmm", "property": "relaxed structure and formation energy", "method": {"name": "r²SCAN", "program": "dft", "known_error": "On alloys and other crystals with few anions or none in our tests, it missed measured formation enthalpies by 0.05 eV per atom and volumes by 1.5% on average. Its competing phases and elements may have used any of our builds. Put on one zero, their energies agreed within 0.13 meV per atom in nine of ten, but about one magnetic run in fifty ended in another state."}, "notes": ["A learned potential took the relaxation's first steps, and DFT finished it. No distortion of lower symmetry was looked for, except any that an order of spins or orbitals brings, so the crystal may be unstable against one.", "The values with spin–orbit coupling rest on a further run, with no atom moved. All the others leave it out.", "The hull is built from a list of measured and predicted phases of these elements, in the same method. Most of those were relaxed by a learned potential and then loosely by DFT, which in a few left the potential's cell as it was.", "The states at the Fermi level are averaged over about 0.1 eV.", "The formation energy is relative to fcc Ca, hcp Zn and grey Sn.", "Our list of phases has no other structure of this formula, so none was compared.", "r²SCAN puts grey tin, the reference for Sn, about 0.1 eV per atom too far below white tin, the metal (against the real difference in Mehl et al., arXiv:2010.07168). So a metal's formation energy can be about 0.1 eV too high for each Sn atom, as our fit to measured intermetallics also finds, with a wide scatter. That changes its energy above the hull only where elemental Sn is a competing phase."], "values": {"formation_energy_eV_per_atom": -0.465, "energy_above_hull_meV_per_atom": 65, "cohesive_energy_eV_per_atom": 2.54, "band_gap_eV": 0.0, "states_at_fermi_level_per_eV_per_atom": 0.38, "unenhanced_sommerfeld_coefficient_mJ_per_K2_per_mol_of_atoms": 0.89, "density_g_per_cm3": 4.64, "volume_Å3_per_atom": 23.58, "magnetic_order": "none", "formation_energy_with_spin_orbit_eV_per_atom": -0.465, "band_gap_with_spin_orbit_eV": 0.0, "states_at_fermi_level_with_spin_orbit_per_eV_per_atom": 0.38, "dimensions_of_bonding": 3, "is_polar": false, "nearest_neighbours_Å": {"Zn–Zn": 2.59, "Zn–Sn": 2.87, "Ca–Zn": 3.04}, "neighbours": {"Ca": "6 Zn (2 at 3.04 and 4 at 3.17 Å), 3 Ca (1 at 3.37 and 2 at 3.70 Å) and 4 Sn at 3.39 Å", "Zn": "2 Zn at 2.59 Å (124° apart), 1 Sn at 2.87 Å and 6 Ca (2 at 3.04 and 4 at 3.17 Å)", "Sn": "2 Zn at 2.87 Å (180° apart) and 8 Ca at 3.39 Å"}, "shortest_distances_of_other_pairs_Å": {"Sn–Sn": 3.7}, "lowest_mixture_of_other_formulas": [{"formula": "Ca2Sn", "space_group": "Pnma", "share_of_atoms": 0.4, "formation_energy_eV_per_atom": -0.766, "structure_is_from": "the Materials Project"}, {"formula": "CaZn5", "space_group": "P6/mmm", "share_of_atoms": 0.4, "formation_energy_eV_per_atom": -0.263, "structure_is_from": "the Materials Project"}, {"formula": "CaZnSn", "space_group": "P6_3mc", "share_of_atoms": 0.2, "formation_energy_eV_per_atom": -0.59, "structure_is_from": "the Materials Project"}], "energy_above_that_mixture_meV_per_atom": 65}, "structure": {"cell": {"a": 4.569, "b": 13.943, "c": 3.702}, "sites": [["Ca", "4i", 0, 0.1207, 0], ["Zn", "4j", 0, 0.2938, 0.5], ["Sn", "2c", 0.5, 0, 0.5]], "relaxed_in": "r²SCAN", "before_relaxation": {"source": "a calculated one from the Alexandria database", "space_group": "Cmmm", "cell": {"a": 4.628, "b": 14.215, "c": 3.656}, "sites": [["Ca", "4i", 0, 0.12, 0], ["Zn", "4j", 0, 0.2946, 0.5], ["Sn", "2c", 0.5, 0, 0.5]]}}, "notes_on_the_results": {"notes": ["The relaxed crystal is itself among the listed phases, one from Alexandria.", "No lower state came from starting with parallel spins."]}, "run_times": {"relaxation_and_ground_state": ["The learned potential PET-MAD, first guess at the structure, which DFT may not use (5 atoms): 10 s on 4 vCPUs (Intel Xeon).", "r²SCAN single point, 5 runs (5 atoms): from 9 s (280 k-points, light settings) to 15 s (280 k-points, spin-polarised, light settings) on 4 vCPUs (AMD EPYC), summing to 59 s.", "r²SCAN relaxation (5 atoms, 336 k-points, 7 steps): 22 s on 4 vCPUs (AMD EPYC).", "r²SCAN single point with band energies (5 atoms, 384 k-points, bands at 302 k-points): 15 s on 4 vCPUs (AMD EPYC).", "r²SCAN single point with density of states (5 atoms, 192 k-points, 1,536-point k-mesh for the density of states): 12 s on 4 vCPUs (AMD EPYC).", "r²SCAN+SOC single point with density of states (5 atoms, 192 k-points, 1,536-point k-mesh for the density of states): 18 s on 16 vCPUs (Intel Xeon).", "Together these used 13 vCPU-minutes."]}}